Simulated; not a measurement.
{"formula": "MnInAlSe4", "space_group": "I-4", "property": "magnetic ordering temperature, exchange couplings and magnons", "method": {"name": "r²SCAN+rVV10 fit to collinear orders' energies, with a classical Monte Carlo", "program": "The DFT code and UppASD 6.0.2", "known_error": "On insulators in our tests, it came within a quarter of the measured ordering temperature for 8 of 17, and was mostly too high."}, "notes": ["These values belong to the calculated collinear order, which may well not be the real one, and another order would have others.", "The couplings are from the energies of collinear orders, with the relaxed crystal held. 12 runs were made, in cells of up to 28 atoms. The k-meshes have 16 to 36 points.", "The Curie–Weiss temperature is much rougher than an ordering temperature, and can have the wrong sign where couplings compete.", "A coupling's neighbours are the number of such pairs that an atom of its first site has, on average.", "With the same couplings, quantum spins S would have mean-field and Curie–Weiss temperatures (S + 1)/S times as large as these classical ones.", "For Cr, Mn, Fe and Ni, r²SCAN's couplings are about 1.2 to 2.2 times too strong (judging by Alaei et al., arXiv:2504.15764). Classical spins order too low, which partly hides that in the temperature.", "The remaining notes are on the crystal's structure and ground state.", "Without a U, the gap in r²SCAN+rVV10 of a compound with moments on an open d shell can be several times too narrow.", "r²SCAN+rVV10 can choose the wrong magnetic order, or give one to a crystal that really has none."], "caution": "Some of these results are doubtful; see the notes after them.", "structure": {"cell": {"a": 5.818, "c": 10.932}, "sites": [["Mn", "2a", 0, 0, 0], ["In", "2b", 0, 0, 0.5], ["Al", "2c", 0, 0.5, 0.25], ["Se", "8g", 0.2473, 0.2433, 0.1401]], "relaxed_in": "r²SCAN+rVV10", "starting_structure": "a calculated one, made by putting other elements into a structure from the Materials Project or the Crystallography Open Database and relaxing it with the learned potential PET-OMat"}, "values": {"neel_temperature_K": null, "mean_field_temperature_K": null, "curie_weiss_temperature_K": -36, "model_keeps_the_order": null, "magnon_bandwidth_meV": null, "mean_spins_with_what_they_induce_μB": {"Mn": 5.0}, "chief_couplings": [{"pair": "Mn–Mn", "distance_Å": 5.82, "neighbours": 4, "spins": "half opposed", "J_meV": -0.37}, {"pair": "Mn–Mn", "distance_Å": 6.84, "neighbours": 8, "spins": "half opposed", "J_meV": -0.29}, {"pair": "Mn–Mn", "distance_Å": 8.23, "neighbours": 4, "spins": "opposed", "J_meV": -1.37}]}, "ground_state": {"method": "r²SCAN+rVV10", "program": "dft", "energy_above_hull_meV_per_atom": 0, "magnetic_order": "antiferromagnetic"}, "notes_on_the_results": {"notes": ["They are fitted to E = −Σ J e·e over pairs of unit vectors, so a positive J favours parallel spins. There are 3 couplings, out to 8.2 Å, which take in those of longer bonds. The fit misses the energies by 0.22 meV per spin, where those energies span 7.6 meV per spin. So large a misfit could hide weak couplings that matter, so the results are rough.", "All of one atom's couplings add up to: Mn +5.49 meV. In such a sum each counts as positive where it favours this order. In the model, parallel spins lie 7.4 meV per spin above this order, with the structure held.", "Cooled in UppASD, the model ends in a spiral or canted state, 0.05 meV per spin below this order. That gain is 1.9% of the cooled state's energy. In that state the Mn–Mn pairs at 6.84 Å that are parallel in this order have a mean cosine of −0.14, and the Mn–Mn pairs at 6.84 Å that are opposed in this order have a mean cosine of −0.09. The gain is under twice what the fit misses its own energies by, so it doesn't show which state is really lower.", "In a classical Monte Carlo (UppASD) the cooled state orders at 11 K, against 22 K in mean field. Since that state isn't the collinear order that was calculated, neither of its temperatures is given as a value. The order's stiffness depends on distant couplings, which stand in for all longer ones, so the Monte Carlo's figure is rough."]}, "run_times": {"this_property": ["r²SCAN+rVV10 single point, 8 runs (spin-polarised): from 16 s (14 atoms, 32 k-points) to 42 s (28 atoms, 18 k-points) on 16 vCPUs (AMD EPYC), summing to 3.4 min.", "r²SCAN+rVV10 single point, 4 runs (14 atoms, spin-polarised): from 25 s (36 k-points) to 29 s (30 k-points) on 4 vCPUs (AMD EPYC), summing to 1.8 min.", "UppASD, classical Heisenberg Monte Carlo temperature scan with the model's ground state (2 spins and 16 couplings per cell, supercells of some thousands of spins): 85 s on 16 vCPUs (AMD EPYC).", "Together these used 85 vCPU-minutes."]}}